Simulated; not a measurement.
{"formula": "BaMgB2O5", "space_group": "C2", "property": "band gap", "method": {"name": "HSE06, without phonons or spin–orbit coupling, but for the values that name the coupling", "program": "our DFT code"}, "notes": ["HSE06's band edges were sought on its k-mesh, at points where the ground state's bands lie at or near their edges, and where its own levels pointed to a narrower gap. So a place that symmetry doesn't fix is usually taken from those bands, and is only rough.", "Coordinates of k are in the reciprocal axes of the conventional cell."], "values": {"band_gap_eV": 6.17, "gap_type": "indirect", "valence_top_at": "near k = (0.16, 1, 0.16)", "conduction_bottom_at": "Γ", "least_direct_gap_eV": 6.52, "least_direct_gap_at": "Γ", "band_gap_with_spin_orbit_eV": 6.16}, "structure": {"cell": {"a": 6.405, "b": 9.217, "c": 4.037, "beta": 97.75}, "sites": [["Ba", "2a", 0, 0, 0], ["Mg", "2b", 0, 0.4032, 0.5], ["B", "4c", 0.1725, 0.6931, 0.3741], ["O", "2b", 0, 0.7618, 0.5], ["O", "4c", 0.1979, 0.2793, 0.7798], ["O", "4c", 0.2067, 0.5485, 0.4127]], "relaxed_in": "r²SCAN", "starting_structure": "a calculated one, made by putting other elements into a structure from the Materials Project or the Crystallography Open Database and relaxing it with the learned potential PET-OMat"}, "ground_state": {"method": "r²SCAN", "program": "our DFT code", "energy_above_hull_meV_per_atom": 25, "band_gap_eV": 5.03, "magnetic_order": "none"}, "repeats": [{"of": "relaxation and ground state", "report": ["VASP relaxed BaMgB₂O₅ again in r²SCAN, from our DFT code's structure but with its own starting spins, with VASP's own PAW files and energies of the elements. Our DFT code's values are in brackets.", "It has space group C2, with a = 6.401 Å (6.405 Å), b = 9.212 Å (9.217 Å), c = 4.040 Å (4.037 Å), β = 97.78° (97.75°), and no atom shifted by more than 0.005 Å within the cell.", "Formation energy: −2.911 eV per atom (−2.907).", "Volume: 13.11 Å³ per atom (13.12).", "Gap in HSE06: 6.17 eV (6.17).", "Gap in r²SCAN: 5.03 eV (5.03).", "For the gap, VASP ran HSE06 on a coarse k-mesh. Its gap is corrected by the change in our DFT code's from that mesh to the ground state's, which is under 0.01 eV."], "run_times": {"this_calculation": ["The learned potential PET-OMat, finite-difference Hessian to precondition DFT's relaxation (9 atoms): 9 s on 4 vCPUs (AMD EPYC).", "Our DFT code, HSE06 single point with band energies (9 atoms, 24 k-points, bands at 2 k-points): 7 s on 16 vCPUs (AMD EPYC)."]}}, {"of": "a study of the band edges with spin–orbit coupling", "report": ["VASP calculated the crystal again in r²SCAN with spin–orbit coupling, self-consistently and with no atom moved. VASP's levels were taken at the k-points of our DFT code's edges. The bands without the coupling are our DFT code's, and so is the finding of which levels have opposed spins.", "Band gap with the coupling: 5.02 eV, indirect, from a point near k = (0.21, 1, 0.19) to Γ. Here k is in the reciprocal axes of the conventional cell.", "Without the coupling, neither edge is a threefold level that lies clear of the other bands, so no split-off energy is given.", "Spins at the valence edge: the band's two branches lie 13 meV apart. The edge is a valley away from the k-points at which time reversal makes them meet, so it has no linear coefficient.", "Spins at the conduction edge: the band's two branches lie within 1 meV of each other. Near Γ they have no splitting that is linear in k, or one with a coefficient under 0.05 eV Å. The fit gives about 0.026, which is too small for this tool to resolve."]}], "notes_on_the_results": {"notes": ["The gap with spin–orbit coupling is HSE06's, less the 0.01 eV that the coupling takes from the gap in r²SCAN on this structure.", "The remaining notes are on the crystal's structure and ground state.", "The crystal lies 25 meV per atom above another structure of this formula, one built by analogy with a form of SrMgB₂O₅, in space group P2_1/c."], "on_the_method": {"known_error": "In our tests on 19 crystals other than halides to which it gave over 6 eV, HSE06 missed the measured gap, mostly an edge of absorption, by 0.65 eV on average, and was usually too narrow."}}, "run_times": {"this_property": ["Our DFT code, HSE06 single point with band energies (9 atoms, 54 k-points, bands at 5 k-points): 11 s on 16 vCPUs (AMD EPYC).", "Our DFT code, r²SCAN+SOC single point with band energies (9 atoms, 80 k-points, with a search for the band edges over many further k-points): 15 s on 16 vCPUs (AMD EPYC).", "Together these used 6.9 vCPU-minutes.", "Of these, the runs added for a study of the band edges with spin–orbit coupling (methods run: r²SCAN+SOC) used 4.0 vCPU-minutes.", "A calculation may also rest on runs that weren't added for it."]}}